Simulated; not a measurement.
{"formula": "Ti2CoNiIr2Al2", "space_group": "P-4m2", "property": "magnetocrystalline anisotropy and orbital moments", "method": {"name": "r²SCAN with spin–orbit coupling, in the projected form, by second variation, summed by tetrahedra", "program": "dft", "known_error": "On 20 ferromagnetic metals in our tests, given their measured structures and orders, it had the measured easy direction for 16 and the anisotropy constant within a factor of two for 10, but another order can reverse its sign. r²SCAN has no unique form for spins that can tilt. On 60 random magnets with small cells, in the DFT code but with smearing, older PAW data and coarser k-meshes, the spin–orbit part in its multicollinear form, which we trust less, differed from the projected form's by a median of 21%, and had the other sign for 6. In the projected form, second variation came within 10% of self-consistent runs for 56 of the 58 of those that had both."}, "notes": ["In the calculated order, spins are opposed in all of the Co–Co pairs at 4.24 Å and in none at 6.00 Å. The real crystal's pattern can be another.", "With so heavy an element, second variation can be a third off a self-consistent result.", "The anisotropy is for 0 K, and includes the dipolar energy. We haven't tested the orbital moments against measurements.", "An element's sites are numbered as they come in the structure.", "The remaining notes are on the crystal's structure and ground state.", "r²SCAN can give a metal moments that are too large, or that the real one lacks, and can choose the wrong order."], "values": {"anisotropy_constant_MJ_per_m3": -0.7, "anisotropy_energy_meV_per_magnetic_atom": -0.47, "easy_plane_at_right_angles_to": "c", "direction_is_clear_of_the_k_point_error": true, "orbital_moments_μB": {"spins along c": {"Co": 0.03, "Ir2": 0.007}, "spins along a": {"Co": 0.031, "Ir2": 0.013}}}, "structure": {"cell": {"a": 4.24, "c": 6.002}, "sites": [["Ti", "2g", 0, 0.5, 0.2487], ["Co", "1a", 0, 0, 0], ["Ni", "1c", 0.5, 0.5, 0.5], ["Ir", "1b", 0.5, 0.5, 0], ["Ir", "1d", 0, 0, 0.5], ["Al", "2g", 0, 0.5, 0.7502]], "relaxed_in": "r²SCAN", "starting_structure": "a calculated one from the Open Quantum Materials Database"}, "ground_state": {"method": "r²SCAN", "program": "dft", "energy_above_hull_meV_per_atom": 0, "magnetic_order": "antiferromagnetic"}, "notes_on_the_results": {"notes": ["Spin–orbit coupling is added to the collinear state by second variation. In r²SCAN the spin moments within atomic spheres are Co ±1.50, Ir2 ±0.07 μB.", "The spins lie in the plane at right angles to c. Along c they cost 0.47 meV per magnetic atom more, so K = −0.70 MJ/m³, to within about 0.03 from the k-points and how they are summed.", "In meV per magnetic atom, the energy along a less that along c is made of −0.46 from spin–orbit coupling in second variation with smearing, −0.02 from removing the smearing and +0.00 from the dipolar fields between the atoms (without a sample's shape). Half the change in each element's spin–orbit energy is Ti +0.04, Co +0.04, Ni −0.01, Ir −0.53, Al +0.00. That splits what two elements cause together equally between them, and would add up to the first part if second order were exact.", "Orbital moments are means over a site's atoms, projected on orthogonalised (Löwdin) atomic orbitals, in second variation, and positive where parallel to the atom's spin.", "The dipolar part is summed over the spin density of the run without spin–orbit coupling. It leaves out each atom's field on itself, taking an atom to be all the points that lie nearest to it.", "In its projected form, r²SCAN sees the spin density only along the direction that is being tested, so a tilt of the spins away from that direction has no exchange field.", "The finest k-mesh has 5,832 points. The directions' energies are summed on it by tetrahedra, which have no smearing but converge more slowly with the k-mesh. The density, the spin and orbital moments and the elements' shares have a Gaussian smearing of 0.1 eV. The PAW data and the cutoff, of 627 eV, are the defaults of the DFT code."]}, "run_times": {"this_property": ["r²SCAN single point (16 atoms, 216 k-points, spin-polarised): 33 s on 8 vCPUs (Intel Xeon).", "NumPy and SciPy, dipolar sum over the spin density: 7 s on 8 vCPUs (Intel Xeon).", "r²SCAN single point with force-theorem magnetic anisotropy, continued from the converged state, 2 runs (16 atoms, 216 k-points, spin-polarised): 5.8 min (1,728-point k-mesh for the non-self-consistent bands) and 17 min (5,832-point k-mesh for the non-self-consistent bands) on 8 vCPUs (Intel Xeon).", "Together these used 3.1 vCPU-hours."]}}